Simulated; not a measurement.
{"formula": "CeCoGa5", "space_group": "P4/mmm", "property": "magnetic ground state among collinear orders", "method": {"name": "r²SCAN", "program": "dft", "known_error": "On compounds of Ce, Yb and the actinides in our tests, it told rightly whether a magnet has a net moment or is an antiferromagnet in 29 of 41, and gave moments to 30 of 43 that have no magnetic order. Its competing phases and elements may have used any of our builds. Put on one zero, their energies agreed within 0.13 meV per atom in nine of ten, but about one magnetic run in fifty ended in another state."}, "notes": ["The moments are spins alone, and a site's is that within a sphere whose radius is about 0.4 of its atom's shortest bond.", "r²SCAN leaves the 4f electron of trivalent Ce at the Fermi level, which can make an insulator a metal. A partly filled 4f shell has several states in r²SCAN, and a calculation can end in one that is up to 0.1 eV per atom above the lowest. r²SCAN puts the magnetic metals Cr, Fe and Co too low in energy beside many of their compounds, so one that has been made can seem unstable, most of all where that element is among its competing phases.", "Plain r²SCAN's moments in the antiferromagnetic metals that we tested were about right where the measured ones are large, but 1 to 2 μB too high where those are about 2 μB or less. Plain r²SCAN also gives moments, small or large, to many metals that have no magnetic order.", "The moment on Ce is the spin alone, without the orbital moment, which opposes the spin and is usually larger."], "caution": "Some of these results are doubtful; see the notes after them.", "values": {"magnetic_order": "antiferromagnetic", "kind_of_order_is_decided_in_this_method": true, "net_moment_μB_per_formula_unit": 0.0, "site_moments_μB": {"Ce": [0.66, -0.66], "Co": [0.2, -0.2]}, "list_of_orders": [{"order": "the ground state's order (spins opposed in all of the Co–Co pairs at 4.25 Å, all of the Ce–Ce pairs at 4.25 Å and none at 6.83 Å)", "energy_meV_per_magnetic_atom": -7.3}, {"order": "spins opposed in all of the Ce–Ce pairs at 4.25 Å and all at 6.83 Å (no moment on Co)", "energy_meV_per_magnetic_atom": -0.1}, {"order": "parallel spins (0.1 μB on Co)", "energy_meV_per_magnetic_atom": 0}]}, "structure": {"cell": {"a": 4.254, "c": 6.833}, "sites": [["Ce", "1a", 0, 0, 0], ["Co", "1b", 0, 0, 0.5], ["Ga", "1c", 0.5, 0.5, 0], ["Ga", "4i", 0, 0.5, 0.3146]], "relaxed_in": "r²SCAN", "starting_structure": "a calculated one from the Alexandria database"}, "ground_state": {"method": "r²SCAN", "program": "dft", "energy_above_hull_meV_per_atom": 7}, "notes_on_the_results": {"notes": ["By their coarse meshes of k-points, the list's energies can be several meV off.", "Spins are opposed in all of the Ce–Ce pairs at 4.25 Å and in none at 6.02 Å. The spins form alternating (110) layers, 3.0 Å apart.", "This is the lowest state found from eight collinear starts. The list's distances and energies, per Ce, are from rougher runs with fewer k-points, on the structure relaxed from parallel spins. With the two compared states relaxed and with the full k-points, this state lies 6.8 meV per Ce below parallel spins. The list leaves out further states, from +2.1 up."]}}